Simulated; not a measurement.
{"formula": "ZrFeCo", "space_group": "Imma", "property": "optical response and colour of a metal", "method": {"name": "r²SCAN", "program": "dft", "known_error": "In our tests on 21 metals, its reflectance near 633 nm missed the measured one by 4 percentage points in the median, but by 19 to 28 in copper, TiN and AuAl₂, and in an earlier test by 38 in VN."}, "notes": ["The spectrum is that of independent particles, without local fields or spin–orbit coupling. The free electrons' damping isn't calculated, but taken as 0.1 eV. The transitions between bands are smeared by 0.1 eV, and their lifetimes, which would smooth peaks and dips, are left out.", "A reflectance is a flat surface's at normal incidence, and the colour is that of its mirror reflection in daylight. They and ε are means over polarisations. The film is free-standing and has that mean ε, and the sunlight is AM1.5G. The sphere is far smaller than the wavelength, and a value for a range is a mean over photon energy. The dip is the lowest clear local minimum from 390 to 750 nm, and its place is only rough.", "These are the figures of the magnetic order that is given, and can change much with that order. The plasma energy and colour can be far off if the moments are false.", "The lowest plasmon is taken as the first energy at which ε₁ rises through zero with an ε₂ under 2, or under 5 if that zero is sharp. The strongest peak of energy loss can lie far higher. Over 8 eV ε₁ often grazes zero, so the plasmon can be many eV wide, and another zero could have counted. Its energy hasn't been tested against measurement.", "The remaining notes are on the crystal's structure and ground state.", "r²SCAN puts the magnetic metals Cr, Fe and Co too low in energy beside many of their compounds, so one that has been made can seem unstable, most of all where that element is among its competing phases.", "r²SCAN can give a metal moments that are too large, or that the real one lacks, and can choose the wrong order."], "structure": {"cell": {"a": 4.907, "b": 5.125, "c": 6.894}, "sites": [["Zr", "4e", 0, 0.25, 0.6227], ["Fe", "4c", 0.25, 0.25, 0.25], ["Co", "4a", 0, 0, 0]], "relaxed_in": "r²SCAN", "starting_structure": "a calculated one from the Materials Project"}, "values": {"unscreened_plasma_energy_of_free_electrons_eV": 3.53, "least_unscreened_plasma_energy_over_polarisations_eV": 3.45, "polarisation_of_plasmon_and_onset": "none, as they are those of the mean ε", "lowest_plasmon_eV": 17.05, "interband_onset_eV": null, "reflectance_percent": {"450 nm": 55, "550 nm": 59, "633 nm": 58, "650 nm": 59}, "permittivity_at_633_nm": {"ε1": 0.85, "ε2": 28}, "dip_in_reflectance": {"wavelength_nm": 410, "reflectance_percent": 54}, "interband_ε2": {"0.5 eV": 56, "0.75 eV": 41, "1 eV": 40, "1.25 eV": 39, "1.5 eV": 38, "2 eV": 27, "3 eV": 19, "5 eV": 8.6}, "colour_CIELAB": {"L*": 81, "a*": -2, "b*": 3, "C*": 3}, "sunlight_absorbed_by_an_opaque_piece_percent": 40, "daylight_through_a_10_nm_film_percent": 16, "width_of_hyperbolic_range_eV": 0.0, "absorption_of_a_small_sphere_in_water_um2_per_um3": {"400 to 700 nm": 12, "700 to 1350 nm": 3.6}, "mean_interband_ε2_from_800_to_2500_nm": 41}, "ground_state": {"method": "r²SCAN", "program": "dft", "energy_above_hull_meV_per_atom": 47, "magnetic_order": "ferrimagnetic"}, "notes_on_the_results": {"notes": ["The free electrons' plasma energy is 3.53 eV (3.4 along a, 3.5 along b and 3.7 along c). The mean ε₁ first rises through zero at 0.66 eV, but with an ε₂ of 48 that is too damped to count as a plasmon. The lowest zero that is sharp, or has little loss, is the plasmon at 17.05 eV.", "The mean ε₂ of the transitions between bands is already over 1 at 0.3 eV, the lowest energy that is looked at, so no onset is given. A clear window, in which it stays under 1 just above the plasmon, is looked for only where the plasmon lies under 5 eV.", "At 633 nm, by axis, ε is 2.8 + 27i along a, −0.17 + 27i along b and −0.05 + 29i along c. Depending on the polarisation, it reflects 57% along a, 58% along b and 59% along c, a contrast of 2 points.", "The absorption of a small sphere of it in water has no strong, clear peak between 0.5 and 5 eV, but rises to 61 μm² per μm³ by 5 eV. The sphere's plasmon needs ε₁ near −3.5 and a small ε₂.", "From 2.90 eV to 3.11 eV, ε₁ is negative for one polarisation and positive for another, and that is the widest of several such stretches. But to count as hyperbolic it has to be larger in size than ε₂ in both, and no such range is 0.05 eV wide. Within that stretch it comes nearest at 3.04 eV, where ε is 0.07 + 19i along a, −3.1 + 17i along b and 0.39 + 20i along c."]}, "run_times": {"this_property": ["r²SCAN single point with independent-particle optics (6 atoms, 10×10×10 k-mesh, 108 bands, k·p interpolation between the k-points, spin-polarised): 2.6 min on 4 vCPUs (AMD EPYC)."]}}